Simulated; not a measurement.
{"formula": "Sc6Co2Au", "space_group": "Immm", "property": "orbital make-up of the electronic states", "method": {"name": "r²SCAN, with Löwdin's projections of the states", "program": "our DFT code", "known_error": "In our tests on 61 crystals, our DFT code and VASP agreed within 0.05 eV on a centre and 1 point on a share nine times in ten, but another choice of orbitals often changes a share by 10 to 60% of itself, and typically moves a centre by 0.1 eV, or by 0.3 for an early metal's d and 0.7 for a metal's p."}, "notes": ["Our DFT code projects the states on free atoms' orbitals, made orthogonal by Löwdin's method, and our own script averages over energy, so counts and shares are approximate.", "A shell's centre is the mean energy of the middle 80% of its filled states, over all its element's atoms, and its marks are the means around their 10% and 90% points. Its count includes its share of the bonds, so a formally empty shell has one too.", "Energies are from the Fermi level, and states are counted down to −12 eV, or −17 for Sc 3d. A shell may have gaps between its marks, so its centre is a mean and needn't be a level. Weight in a distant band can pull a mark far out, and the centre too.", "Densities of states are of both spins, and are converged to about 5%, except beside narrow peaks and in dips. Those at the Fermi level are averaged over about 0.1 eV, so beside a steep edge they take in its tail.", "The rest of the states lies in shells that aren't named, such as most elements' outer s, or in no orbital, as between the atoms. Most metals' empty p shells aren't projected on, so their neighbours' counts and shares take in part of that weight.", "The d shell of Sc is wide enough to take in part of the neighbours' states, so its weight in the filled states and at the Fermi level can be too high.", "These states are calculated without spin–orbit coupling, which would split Au 5d.", "The remaining notes are on the crystal's structure and ground state.", "r²SCAN puts the magnetic metals Cr, Fe and Co too low in energy beside many of their compounds, so one that has been made can seem unstable, most of all where that element is among its competing phases."], "caution": "The crystal's structure or ground state is in some doubt; see the notes after the results.", "structure": {"cell": {"a": 8.786, "b": 8.673, "c": 9.163}, "sites": [["Sc", "8l", 0, 0.1921, 0.1719], ["Sc", "8m", 0.3025, 0, 0.2442], ["Sc", "8n", 0.3159, 0.2801, 0], ["Co", "4e", 0.1581, 0, 0], ["Co", "4i", 0, 0, 0.3818], ["Au", "2b", 0, 0.5, 0.5], ["Au", "2d", 0.5, 0, 0.5]], "relaxed_in": "r²SCAN", "starting_structure": "a calculated one from the Alexandria database"}, "values": {"filled_shells": {"Sc 3d": {"electrons_per_atom": 1.9, "centre_eV": -1.43, "lower_mark_eV": -3.7, "upper_mark_eV": -0.2}, "Co 3d": {"electrons_per_atom": 8.0, "centre_eV": -1.85, "lower_mark_eV": -2.9, "upper_mark_eV": -0.8}, "Au 5d": {"electrons_per_atom": 9.5, "centre_eV": -5.16, "lower_mark_eV": -5.6, "upper_mark_eV": -4.6}}, "states_at_the_fermi_level_per_eV_per_atom": 0.84, "mean_states_per_eV_per_atom_in_ranges_from_the_fermi_level": {"−1.5 to 0 eV": 0.99, "−0.3 to 0 eV": 0.95, "0 to 0.3 eV": 0.9, "0 to 1.5 eV": 1.19}, "shares_at_the_fermi_level_percent": {"Sc 3d": 64, "Co 3d": 14, "Au 5d": 1, "the rest": 21}, "states_at_the_fermi_level_per_eV_per_atom_of_its_element": {"Sc 3d": 0.81, "Co 3d": 0.52, "Au 5d": 0.067}}, "ground_state": {"method": "r²SCAN", "program": "our DFT code", "energy_above_hull_meV_per_atom": 43, "magnetic_order": "antiferromagnetic"}, "notes_on_the_results": {"notes": ["Within 1.5 eV of the Fermi level the density of states, per eV and atom and averaged over about 0.1 eV, is highest (1.86) at +1.35 eV. Within 1.5 eV of the Fermi level it is lowest (0.73) at +0.65 eV.", "The remaining notes are on the crystal's structure and ground state.", "DFT often gives a metal weak moments that the real one lacks, so this one's may not be real."]}, "run_times": {"this_property": ["Our DFT code, r²SCAN single point with density of states, 2 runs (36 atoms, 4×4×4 k-mesh, 448-point k-mesh for the density of states, spin-polarised): 7.8 to 9.8 min each on 16 vCPUs."]}}